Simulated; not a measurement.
{"formula": "Hf6CO", "space_group": "P-31c", "property": "core-level shift in X-ray photoemission", "of": {"line": "Hf 4f", "reference": "hafnium, in space group 194"}, "method": {"name": "r²SCAN without spin–orbit coupling, with a core electron lifted to the Fermi level on one atom in a supercell of 48 atoms, and the valence electrons relaxed (ΔSCF). Our own script subtracts the reference crystal's result", "program": "VASP 6.6.1", "known_error": "In our tests on 43 lines of metals it missed the measured shifts by 0.3 eV on average, and Pd's and Pt's in intermetallics were about 0.6 too high."}, "notes": ["A positive shift is a higher binding energy than the reference's. The initial-state part is from the level's depth in the ground state, and the screening part is positive where the hole is screened less well than in the reference. Satellites, vibrations and surfaces are left out.", "The level's depth is from the crystal's own cell, and the screening part from two runs of the supercell with the same settings, with the hole and without. There the hole's atom is a species of its own, and the others may have softer PAW files.", "The reference was calculated at its measured structure."], "structure": {"cell": {"a": 5.595, "c": 10.437}, "sites": [["Hf", "12i", 0.0093, 0.3307, 0.1236], ["C", "2b", 0, 0, 0], ["O", "2c", "1/3", "2/3", 0.25]], "relaxed_in": "r²SCAN", "starting_structure": "a calculated one from the Alexandria database"}, "values": {"binding_energy_from_the_fermi_level_eV": 14.13, "binding_energy_shift_eV": -0.07, "initial_state_part_eV": -0.22, "screening_part_eV": 0.15, "counted_from": "the Fermi level", "reference_counted_from": "the Fermi level"}, "ground_state": {"method": "r²SCAN", "program": "our DFT code", "energy_above_hull_meV_per_atom": 43, "magnetic_order": "none"}, "run_times": {"this_property": ["VASP, r²SCAN ground state with its core levels, 2 runs: 29 s (2 atoms, 5,733 k-points) and 5.2 min (16 atoms, 405 k-points) on 16 vCPUs (AMD EPYC).", "VASP, r²SCAN ΔSCF core-level binding energy from a ground state and a core-hole run, 2 runs: 8.0 min (36 atoms, 48 k-points) and 23 min (48 atoms, 36 k-points) on 16 vCPUs (AMD EPYC).", "Together these used 9.7 vCPU-hours.", "Its runs, timed or not, include those on its reference."]}}